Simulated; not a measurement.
{"formula": "Sr2Rh3AgSb4", "space_group": "P-4m2", "property": "Mössbauer parameters", "of": {"nucleus": "121Sb"}, "method": {"name": "r²SCAN", "program": "dft", "known_error": "In our tests its isomer shifts missed 16 measured ones by 0.5 mm/s on average, and its quadrupole couplings missed 83 measured ones of various elements, three of them Sb's, by 10% in the median."}, "notes": ["The parameters are for atoms at rest. Velocities are for the γ ray of 37.13 keV. The coupling is eQVzz, for the ground level's tabulated quadrupole moment Q of −543 mb (Stone, IAEA, INDC(NDS)-0833, 2021). A site's number counts its element's sites in the structure's order.", "The isomer shift is against InSb, from the density at the nucleus by a straight line that is fitted to the measured shifts of 16 sites. In our tests that line put InSb itself at +0.47 mm/s, and not at zero. How well it ranks similar crystals hasn't been tested.", "Spin–orbit coupling is left out, which can move the gradients at and beside Sb. In our tests it moved some heavy elements' by next to nothing, and Bi's in Bi₂Se₃ by over half."], "caution": "Some of these results are doubtful; see the notes after them.", "values": {"sites": {"Sb1": {"isomer_shift_mm_per_s": 1.31, "quadrupole_coupling_mm_per_s": 7.0, "Vzz_1e21_V_per_m2": -16.0, "asymmetry": 0, "Vzz_axis": "along c"}, "Sb2": {"isomer_shift_mm_per_s": 1.3, "quadrupole_coupling_mm_per_s": 6.91, "Vzz_1e21_V_per_m2": -15.8, "asymmetry": 0, "Vzz_axis": "along c"}, "Sb3": {"isomer_shift_mm_per_s": 1.37, "quadrupole_coupling_mm_per_s": 0.87, "Vzz_1e21_V_per_m2": -1.98, "asymmetry": 0.56, "Vzz_axis": "at right angles to c"}}, "mean_isomer_shift_mm_per_s": 1.34}, "structure": {"cell": {"a": 4.661, "c": 10.552}, "sites": [["Sr", "2g", 0, 0.5, 0.2499], ["Rh", "1a", 0, 0, 0], ["Rh", "2g", 0, 0.5, 0.6153], ["Ag", "1b", 0.5, 0.5, 0], ["Sb", "1c", 0.5, 0.5, 0.5], ["Sb", "1d", 0, 0, 0.5], ["Sb", "2g", 0, 0.5, 0.8637]], "relaxed_in": "r²SCAN", "starting_structure": "a calculated one from the Alexandria database"}, "ground_state": {"method": "r²SCAN", "program": "dft", "energy_above_hull_meV_per_atom": 68, "magnetic_order": "none"}, "notes_on_the_results": {"notes": ["At Sb3, a coarser mesh of k-points changes the quadrupole coupling by 0.06 mm/s.", "By Löwdin's projections, Sb1's valence shell holds 1.51 s and 3.32 p electrons, of which the p orbital along the axis of Vzz holds 1.25 electrons, and the two across it 1.04 each on average; Sb2's valence shell holds 1.51 s and 3.34 p electrons, of which the p orbital along the axis of Vzz holds 1.25 electrons, and the two across it 1.04 each on average; Sb3's valence shell holds 1.53 s and 3.61 p electrons, of which the p orbital along the axis of Vzz holds 1.19 electrons, and the two across it 1.21 each on average. These counts move charge from anions to cations, so they compare only between sites with like neighbours, and to about 0.03 electron. In our tests such counts followed large changes of a gradient, but not always those of about 10%. In a few test crystals an s electron was worth about −19 mm/s of shift, and a p electron +1."]}, "run_times": {"this_property": ["r²SCAN single point with electric field gradients (10 atoms, 1,690 k-points): 34 s on 16 vCPUs (AMD EPYC).", "r²SCAN single point with electric field gradients (10 atoms, 784 k-points): 53 s on 4 vCPUs (AMD EPYC).", "r²SCAN single point (10 atoms, 384 k-points): 58 s on 4 vCPUs (AMD EPYC).", "Together these used 16 vCPU-minutes."]}}